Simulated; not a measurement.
{"title": "Dissociative adsorption, on bare Al(111): H₂ dissociates at a bond to H", "sort": "dissociative adsorption", "process": "Steps of this sort occur in chemical vapour and atomic layer deposition. These molecules and this surface are one of many combinations that were calculated for comparison, and need not be a working process.", "equation": "H₂ → H* + H*", "notation": "A star marks what is bound to the surface.", "surface": "bare Al(111)", "molecules": ["H₂, hydrogen"], "series": [{"series": "on several surfaces: H₂ dissociates at a bond to H", "what_changes": "the surface", "here": "bare Al(111)"}, {"series": "on bare Al(111): HY dissociates at a bond to H", "what_changes": "the molecule HY", "here": "H₂"}], "method": {"slab": "The slab was cut from the bulk crystal, with 4 atomic layers. The lowest 2 are held at the bulk's places. The cell has r²SCAN+rVV10's own lattice constants. For this record DFT relaxed all but the 32 held atoms of the slab's 64 (Al₆₄), in a periodic cell of 11.28 by 11.28 Å at 120° (1.10 nm²) that is 25 Å high.", "dft": "Plane-wave PAW DFT in our DFT code, with a cutoff of 510 eV (around which the plane waves fade out), a 3×3 mesh of k-points centred on Γ, Gaussian smearing of 0.2 eV and a dipole correction. Each gas is one molecule in a box, at the same cutoff. Structures were converged on r²SCAN+rVV10's own forces, to 0.03 eV/Å unless a doubt says otherwise, by our optimiser, in which a learned potential only chooses the next point. Each energy is then a single point with a search for lower electronic states, magnetic ones included. The values in rev-vdW-DF2 and RPBE are such single points on r²SCAN+rVV10's structures, and not those methods' own minima or saddles. RPBE has no dispersion term, so can put a state that dispersion binds, as it does a large adsorbed molecule, far too high.", "search": "Paths were searched with the potential PET-MAD (PET-MAD-S 1.6, learned from r²SCAN without spin), with D3(BJ) added. From 2 choices of reacting atoms it relaxed 193 poses with the bonds half made, tried to climb from 5 of them to saddles, and drove the bonds from 20 other starts, and found 24 paths, repeats included. The choices were of these sorts: over one Al atom; with the molecule's H brought to an Al atom bonded to nine Al, and its H to an Al atom bonded to nine Al. A second learned potential made 122 further searches for saddles and relaxed 200 poses of the adsorbed gas. The path that is given began as the second potential's proposal. 6 of the lowest paths were then tried in DFT. The record gives one that runs downhill from the gas if there is one, and otherwise the lowest, preferring those without side reactions. Each saddle has a negative curvature in DFT, and was followed down on both sides. A lower path, or another reaction altogether, may exist. Any barrier between the gas and the path's start wasn't searched for in DFT.", "zero_point_terms": "They are harmonic, from the vibrations of 3 atoms at and around the reacting bonds, with all the others held. Each is for r²SCAN+rVV10's own states, and needn't suit a method whose value is between others.", "warnings": "The optimiser's points go through the program's interface for dynamics, which can warn of a trajectory's energy whenever the search jumps to an unrelated structure. A real change of electronic state at a given structure shows against its single point, and is then listed as a doubt."}, "known_errors": ["This sort of step missed our check against measurements. Against 10 barriers from the gas to the dissociation of H₂, CH₄ and NH₃ on elemental metals, derived from experiments, r²SCAN+rVV10 was off by 0.34 eV on average (55% of their mean size), and too low in 9. Of 24 differences over 0.3 eV between those cases, r²SCAN+rVV10 had the right sign in 24, and was off by 0.26 eV (35%) on average. Most of the references are for a rigid face, where ours relaxes. That of H₂ on Ru is on the way in from the gas, where ours is a later saddle. No precursor was checked.", "In 97 random steps of this kind, searched with one potential, a second search with twice the tries found a path more than 0.1 eV lower, or one with no barrier, in 16, where barriers averaged 0.9 eV. Three slower ones hadn't ended, and neither search can find a mechanism that wasn't among its routes.", "On our structures, mostly of non-metals, VASP's single points repeated 133 of r²SCAN+rVV10's barriers to 0.008 eV on average (1% of their mean size), and 159 reaction energies to 0.012 eV (1%). A finer k-mesh moved such values by under 0.01 eV on average (under 1%), and by 0.17 eV at most.", "Energies are electronic ones, extrapolated to no smearing, with no zero-point, thermal or entropy terms and no spin–orbit coupling. They hold for this slab and coverage, and the slab's size wasn't varied for this case."], "reacting_bonds": {"site_and_mechanism": "over one Al atom", "bonds_to_break": ["H66–H65"], "pairs_that_the_search_drew_together": ["H66–Al51", "H65–Al51"]}, "outcome": "One saddle was found on the path.", "values": [{"quantity": "barrier", "definition": "The energy of the saddle less that of the path's start.", "eV": {"r²SCAN+rVV10": 1.01, "rev-vdW-DF2": 1.06, "RPBE": 1.2}, "agreement": "The slab's 2 methods with dispersion span 0.05 eV, or 5% of r²SCAN+rVV10's value.", "zero_point_term_to_add_eV": {"r²SCAN+rVV10": -0.07}}, {"quantity": "saddle's energy from the gas", "definition": "The energy of the saddle less that of the reactants apart. It's negative where the saddle lies below the gas's level.", "eV": {"r²SCAN+rVV10": 0.99, "rev-vdW-DF2": 1.02, "RPBE": 1.21}, "agreement": "The slab's 2 methods with dispersion agree on the sign, and span 0.03 eV, or 3% of r²SCAN+rVV10's value. RPBE, without dispersion, has the same sign as r²SCAN+rVV10.", "zero_point_term_to_add_eV": {"r²SCAN+rVV10": -0.04}}, {"quantity": "reverse barrier", "definition": "The energy of the saddle less that of the path's end.", "eV": {"r²SCAN+rVV10": 0.56, "rev-vdW-DF2": 0.59, "RPBE": 0.54}, "agreement": "The slab's 2 methods with dispersion span 0.03 eV, or 5% of r²SCAN+rVV10's value.", "zero_point_term_to_add_eV": {"r²SCAN+rVV10": -0.07}}, {"quantity": "adsorption energy", "definition": "The energy of the path's start less that of the reactants apart. It's negative where the gas binds, before it reacts. Only places near the reacting sites were searched.", "eV": {"r²SCAN+rVV10": -0.03, "rev-vdW-DF2": -0.04, "RPBE": 0.01}, "agreement": "The slab's 2 methods with dispersion agree on the sign, and span 0.01 eV.", "zero_point_term_to_add_eV": {"r²SCAN+rVV10": 0.03}}, {"quantity": "reaction energy", "definition": "The energy of the path's end less that of the reactants apart. It's negative where the step releases energy. The product is the minimum in which this path ends, and may not be the lowest.", "eV": {"r²SCAN+rVV10": 0.42, "rev-vdW-DF2": 0.43, "RPBE": 0.67}, "agreement": "The slab's 2 methods with dispersion agree on the sign, and span 0.01 eV, or 2% of r²SCAN+rVV10's value. RPBE, without dispersion, has the same sign as r²SCAN+rVV10.", "zero_point_term_to_add_eV": {"r²SCAN+rVV10": 0.03}}], "rate_constants": {"about": "log₁₀ of rates in s⁻¹ over one saddle at one site, by harmonic transition-state theory. Each takes its method's energies, and r²SCAN+rVV10's quantum vibrations of the atoms that the zero-point terms cover, with those under 50 cm⁻¹ raised to that. The spread is that of the methods with dispersion. It isn't the whole error, since tunnelling, other paths, anharmonic motion and the other atoms' entropy are left out. None is given where a barrier is too low for the theory, or from a molecule that the method binds by under 3kT. They haven't been checked against measurements, and aren't rates of growth or etching.", "tables": [{"of": "From the gas over the saddle. It's for a free site and an ideal gas at 1 Torr, and holds while adsorbed molecules mostly desorb again. None is given where they would mostly fill the site.", "rates": [{"celsius": 100, "log10_per_second": {"r²SCAN+rVV10": -8.0, "rev-vdW-DF2": -8.4, "RPBE": -11.1}, "spread_in_decades": 0.4}, {"celsius": 200, "log10_per_second": {"r²SCAN+rVV10": -5.4, "rev-vdW-DF2": -5.8, "RPBE": -7.8}, "spread_in_decades": 0.4}, {"celsius": 300, "log10_per_second": {"r²SCAN+rVV10": -3.7, "rev-vdW-DF2": -4.0, "RPBE": -5.7}, "spread_in_decades": 0.3}, {"celsius": 400, "log10_per_second": {"r²SCAN+rVV10": -2.5, "rev-vdW-DF2": -2.7, "RPBE": -4.2}, "spread_in_decades": 0.2}]}, {"of": "Backwards from the path's end over the saddle.", "rates": [{"celsius": 100, "log10_per_second": {"r²SCAN+rVV10": 6.0, "rev-vdW-DF2": 5.7, "RPBE": 6.4}, "spread_in_decades": 0.3}, {"celsius": 200, "log10_per_second": {"r²SCAN+rVV10": 7.5, "rev-vdW-DF2": 7.2, "RPBE": 7.8}, "spread_in_decades": 0.3}, {"celsius": 300, "log10_per_second": {"r²SCAN+rVV10": 8.5, "rev-vdW-DF2": 8.3, "RPBE": 8.7}, "spread_in_decades": 0.2}, {"celsius": 400, "log10_per_second": {"r²SCAN+rVV10": 9.2, "rev-vdW-DF2": 9.0, "RPBE": 9.4}, "spread_in_decades": 0.2}]}]}, "notes": ["A separate search over sites and conformers found no product of this equation alone that lies more than 0.05 eV below this path's."], "states": {"about": "All of these are r²SCAN+rVV10's, unless a key names another method. An atom's number is its place in the cell, and a bonded neighbour is any atom within about 1.3 times the sum of the covalent radii, which at a saddle can be a mere contact. Energies count from the surface before the step, with any arriving gas far away. An imaginary wavenumber is from DFT's curvature along a direction that the optimiser's model gave, so its size is a lower limit. Stiff vibrations are the harmonic ones above 1300 cm⁻¹, of the atoms around the reacting bonds alone. Bader's charges are left out where their basins were doubtful, and on a slab with covalent bonds between like atoms, where their signs can mislead. Löwdin's are on another scale, and are too positive by the electrons that their orbitals miss, as their mean shows. Where a molecule has no bound empty level, its LUMO is a state of its box. The dipole is the whole cell's, and is positive where its positive end is on top.", "in_order": [{"state": "the surface before the step", "is": "a minimum", "bonded_neighbours_Å": {"Al51": "9 Al at 2.82 to 2.83"}, "loewdin_charges_e": {"Al51": 0.05, "mean of all atoms": 0.05}, "work_function_eV": 4.14, "dipole_e_Å": 0.0}, {"state": "the arriving gas", "is": "a molecule of H₂", "lengths_Å": {"H66–H65": 0.74}, "stiff_vibrations_per_cm": [4432], "bonded_neighbours_Å": {"H65": "H66 0.74", "H66": "H65 0.74"}, "bader_charges_e": {"H65": 0.0, "H66": 0.0}, "loewdin_charges_e": {"H65": 0.04, "H66": 0.04, "mean of all atoms": 0.04}, "homo_lumo_gap_eV": {"r²SCAN+rVV10": 10.91}}, {"state": "the path's start", "is": "a minimum", "energy_eV": -0.03, "lengths_Å": {"H66–H65": 0.74, "H66–Al51": 3.62, "H65–Al51": 3.76}, "stiff_vibrations_per_cm": [4409], "bonded_neighbours_Å": {"Al51": "9 Al at 2.82 to 2.83", "H65": "H66 0.74", "H66": "H65 0.74"}, "loewdin_charges_e": {"Al51": 0.05, "H65": 0.04, "H66": 0.03, "mean of all atoms": 0.05}, "work_function_eV": 4.12, "dipole_e_Å": 0.01}, {"state": "the saddle", "is": "a saddle", "energy_eV": 0.99, "lengths_Å": {"H66–H65": 1.16, "H66–Al51": 1.93, "H65–Al51": 1.71}, "imaginary_wavenumber_per_cm": 1271, "stiff_vibrations_per_cm": [1479], "bonded_neighbours_Å": {"Al51": "H65 1.71, H66 1.93, 9 Al at 2.78 to 2.96", "H65": "Al51 1.71", "H66": "Al51 1.93"}, "loewdin_charges_e": {"Al51": 0.1, "H65": -0.06, "H66": 0.03, "mean of all atoms": 0.05}, "work_function_eV": 4.17, "dipole_e_Å": -0.02}, {"state": "the path's end", "is": "a minimum", "energy_eV": 0.42, "lengths_Å": {"H66–H65": 2.34, "H66–Al51": 2.03, "H65–Al51": 1.61}, "stiff_vibrations_per_cm": [1754], "bonded_neighbours_Å": {"Al51": "H65 1.61, 9 Al at 2.81 to 3.08", "H65": "Al51 1.61", "H66": "Al55 1.81, Al50 1.82"}, "loewdin_charges_e": {"Al51": 0.13, "H65": -0.14, "H66": -0.11, "mean of all atoms": 0.05}, "work_function_eV": 4.31, "dipole_e_Å": -0.1, "other_bonds_since_the_reactants": "Al50–H66 and Al55–H66 formed"}]}, "structures": {"about": "Positions in Å of the reacting groups and the atoms that hold them, with the vacuum along +z. The slab is periodic in its plane, so two bonded atoms may be printed a cell apart. The minima and saddles are r²SCAN+rVV10's.", "the path's start": "Al50 4.23 -0.81 12.90; Al51 2.82 1.63 12.90; Al55 5.64 1.63 12.90; H65 2.73 1.98 16.65; H66 3.36 1.63 16.48", "the saddle": "Al50 4.28 -0.83 12.89; Al51 2.73 1.68 12.99; Al55 5.68 1.60 12.89; H65 3.20 1.41 14.61; H66 4.10 0.89 14.09", "the path's end": "Al50 4.23 -0.89 12.88; Al51 2.74 1.68 13.23; Al55 5.70 1.66 12.88; H65 2.65 1.73 14.84; H66 4.44 0.70 13.74"}, "run_times": ["search for the step's paths with the learned potential PET-MAD and D3(BJ) (66 atoms): 733 s on 16 vCPUs (AMD EPYC).", "first guesses at the step's saddles with the learned potential PET-MAD and D3(BJ) (66 atoms): 140 s on 16 vCPUs (AMD EPYC).", "searches for saddles and their ends with a learned potential, and not DFT, 3 runs (66 atoms): 4 to 47 s each on one shared H100.", "turning groups about their bonds, with no energies: 2 s on 4 vCPUs (AMD EPYC).", "relaxations with a learned potential, and not DFT, 2 runs (66 atoms): 13 to 28 s each on one shared H100.", "checks of the proposed structures with the learned potential PET-MAD and D3(BJ), 2 runs (66 atoms): 23 to 51 s each on 8 vCPUs (AMD EPYC).", "r²SCAN+rVV10 relaxation in our DFT code, with the learned potential PET-MAD choosing the steps, 8 runs (64 to 66 atoms): 28 to 103 s each on 16 vCPUs (AMD EPYC, Intel Xeon).", "r²SCAN+rVV10 single point in our DFT code, with a search for lower electronic states, 11 runs (64 to 66 atoms): 92 to 242 s each on 16 vCPUs (AMD EPYC, AMD EPYC 9755, Intel Xeon, Intel Xeon 6975P-C).", "r²SCAN+rVV10 relaxation of a molecule in our DFT code, with the learned potential PET-MAD choosing the steps (2 atoms): 11 s on 8 vCPUs (AMD EPYC).", "r²SCAN+rVV10 single point of a molecule in our DFT code, with a search for lower electronic states (2 atoms): 13 s on 8 vCPUs (AMD EPYC).", "r²SCAN+rVV10 search for saddles and their ends in our DFT code, with the learned potential PET-MAD choosing the steps (66 atoms): 1,658 s on 16 vCPUs (Intel Xeon).", "search for the lowest product with the learned potential PET-MAD and D3(BJ) (66 atoms): 217 s on 16 vCPUs (AMD EPYC).", "rev-vdW-DF2 single point of a molecule in our DFT code, with a search for lower electronic states (2 atoms): 9 s on 8 vCPUs (AMD EPYC).", "RPBE single point of a molecule in our DFT code, with a search for lower electronic states (2 atoms): 5 s on 8 vCPUs (AMD EPYC).", "rev-vdW-DF2 single point in our DFT code, with a search for lower electronic states (64 atoms): 70 s on 16 vCPUs (AMD EPYC).", "RPBE single point in our DFT code, with a search for lower electronic states (64 atoms): 71 s on 16 vCPUs (AMD EPYC).", "rev-vdW-DF2 single points on 3 structures in our DFT code, with a search for lower electronic states (66 atoms): 243 s on 16 vCPUs (AMD EPYC).", "RPBE single points on 3 structures in our DFT code, with a search for lower electronic states (66 atoms): 243 s on 16 vCPUs (Intel Xeon).", "r²SCAN+rVV10 force constants by finite differences in our DFT code, 4 runs (64 to 66 atoms): 44 to 216 s each on 16 vCPUs (AMD EPYC, Intel Xeon).", "r²SCAN+rVV10 force constants by finite differences in our DFT code (2 atoms): 19 s on 8 vCPUs (AMD EPYC)."]}